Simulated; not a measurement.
{"formula": "In12Sn3Bi", "space_group": "P4/mmm", "property": "optical response and colour of a metal", "method": {"name": "r²SCAN", "program": "dft", "known_error": "In our tests on 21 metals, its reflectance near 633 nm missed the measured one by 4 percentage points in the median, but by 19 to 28 in copper, TiN and AuAl₂, and in an earlier test by 38 in VN."}, "notes": ["The spectrum is that of independent particles, without local fields or spin–orbit coupling. The free electrons' damping isn't calculated, but taken as 0.1 eV. The transitions between bands are smeared by 0.1 eV, and their lifetimes, which would smooth peaks and dips, are left out.", "A reflectance is a flat surface's at normal incidence, and the colour is that of its mirror reflection in daylight. They and ε are means over polarisations. The film is free-standing and has that mean ε, and the sunlight is AM1.5G. The sphere is far smaller than the wavelength, and a value for a range is a mean over photon energy.", "The lowest plasmon is taken as the first energy at which ε₁ rises through zero with an ε₂ under 2, or under 5 if that zero is sharp. The strongest peak of energy loss can lie far higher. Over 8 eV ε₁ often grazes zero, so the plasmon can be many eV wide, and another zero could have counted. Its energy hasn't been tested against measurement.", "The remaining notes are on the crystal's structure and ground state.", "r²SCAN puts grey tin, the reference for Sn, about 0.1 eV per atom too far below white tin, the metal (against the real difference in Mehl et al., arXiv:2010.07168). So a metal's formation energy can be about 0.1 eV too high for each Sn atom, as our fit to measured intermetallics also finds, with a wide scatter. That changes its energy above the hull only where elemental Sn is a competing phase."], "caution": "The crystal's structure or ground state is in some doubt; see the notes after the results.", "values": {"unscreened_plasma_energy_of_free_electrons_eV": 7.92, "least_unscreened_plasma_energy_over_polarisations_eV": 6.38, "polarisation_of_plasmon_and_onset": "across c", "lowest_plasmon_eV": 11.49, "interband_onset_eV": null, "reflectance_percent": {"450 nm": 86, "550 nm": 86, "633 nm": 84, "650 nm": 84}, "permittivity_at_633_nm": {"ε1": -37, "ε2": 25}, "interband_ε2": {"0.5 eV": 148, "0.75 eV": 75, "1 eV": 57, "1.25 eV": 45, "1.5 eV": 34, "2 eV": 22, "3 eV": 6.7, "5 eV": 1.4}, "plasmonic_quality_−ε1/ε2_at_633_nm": 1.5, "colour_CIELAB": {"L*": 94, "a*": -1, "b*": 0, "C*": 1}, "sunlight_absorbed_by_an_opaque_piece_percent": 14, "daylight_through_a_10_nm_film_percent": 13, "width_of_hyperbolic_range_eV": 0.0, "absorption_of_a_small_sphere_in_water_um2_per_um3": {"400 to 700 nm": 5.0, "700 to 1350 nm": 1.5}, "mean_interband_ε2_from_800_to_2500_nm": 64}, "structure": {"cell": {"a": 4.465, "c": 21.815}, "sites": [["In", "1a", 0, 0, 0], ["In", "1b", 0, 0, 0.5], ["In", "2g", 0, 0, 0.2381], ["In", "4i", 0, 0.5, 0.1221], ["In", "4i", 0, 0.5, 0.37], ["Sn", "1c", 0.5, 0.5, 0], ["Sn", "2h", 0.5, 0.5, 0.2545], ["Bi", "1d", 0.5, 0.5, 0.5]], "relaxed_in": "r²SCAN", "starting_structure": "a calculated one from the Alexandria database"}, "ground_state": {"method": "r²SCAN", "program": "dft", "energy_above_hull_meV_per_atom": 80, "magnetic_order": "none"}, "notes_on_the_results": {"notes": ["The free electrons' plasma energy is 7.92 eV (8.6 across c and 6.4 along c). The plasmon is given for light polarised across c, where the crystal conducts best. With the transitions between bands, the lowest plasmon lies at 11.49 eV, where that polarisation's ε₁ rises through zero and ε₂, with the free electrons' part, is 0.16.", "For light polarised across c, the ε₂ of the transitions between bands is already over 1 at 0.3 eV, the lowest energy that is looked at, so no onset is given. A clear window, in which it stays under 1 just above the plasmon, is looked for only where the plasmon lies under 5 eV.", "At 633 nm, depending on the polarisation, it reflects 86% across c and 81% along c, a contrast of 5 points.", "The absorption of a small sphere of it in water has no strong, clear peak between 0.5 and 5 eV, but rises to 75 μm² per μm³ by 5 eV. The sphere's plasmon needs ε₁ near −3.5 and a small ε₂.", "The remaining notes are on the crystal's structure and ground state.", "The crystal's relaxation moved far from the starting structure."]}, "run_times": {"this_property": ["r²SCAN single point with independent-particle optics (16 atoms, 144 k-points, 36-point k-mesh for the optics, 232 bands, k·p interpolation between the k-points): 2.9 min on 4 vCPUs (Intel Xeon)."]}}